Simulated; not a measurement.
{"formula": "SrPdGeO5", "space_group": "C2/c", "property": "orbital make-up of the electronic states", "method": {"name": "r²SCAN, with Löwdin's projections of the states", "program": "our DFT code", "known_error": "In our tests on 61 crystals, our DFT code and VASP agreed within 0.05 eV on a centre and 1 point on a share nine times in ten, but another choice of orbitals often changes a share by 10 to 60% of itself, and typically moves a centre by 0.1 eV, or by 0.3 for an early metal's d and 0.7 for a metal's p."}, "notes": ["Our DFT code projects the states on free atoms' orbitals, made orthogonal by Löwdin's method, and our own script averages over energy, so counts and shares are approximate.", "A shell's centre is the mean energy of the middle 80% of its filled states, over all its element's atoms, and its marks are the means around their 10% and 90% points. Its count includes its share of the bonds, so a formally empty shell has one too.", "What a shell has below the lowest energy that is counted, as in the 2s bands of N, O and F, is left out, so its count can be short.", "Energies are from the valence-band top, and states are counted down to −12 eV, or −17 for Ge 4s. A shell may have gaps between its marks, so its centre is a mean and needn't be a level. Weight in a distant band can pull a mark far out, and the centre too.", "The shares of the highest filled and the lowest empty state are means over any states that are degenerate with them. Those within 0.3 eV can differ, since a flatter band nearby can outweigh that state.", "The rest of the states lies in shells that aren't named, such as most elements' outer s, or in no orbital, as between the atoms. Most metals' empty p shells aren't projected on, so their neighbours' counts and shares take in part of that weight.", "The empty d shell of Sr is projected on for the shares, and not for the counts.", "The d shell of Sr is wide enough to take in part of the neighbours' states, so its weight in the filled states can be too high."], "caution": "The crystal's structure or ground state is in some doubt; see the notes after the results.", "structure": {"cell": {"a": 6.778, "b": 9.181, "c": 7.251, "beta": 115.08}, "sites": [["Sr", "4e", 0, 0.3393, 0.25], ["Pd", "4a", 0, 0, 0], ["Ge", "4e", 0, 0.6945, 0.25], ["O", "4e", 0, 0.0812, 0.25], ["O", "8f", 0.1043, 0.2027, 0.6073], ["O", "8f", 0.1908, 0.4269, 0.9285]], "relaxed_in": "r²SCAN", "starting_structure": "a calculated one from the Alexandria database"}, "values": {"filled_shells": {"Pd 4d": {"electrons_per_atom": 7.8, "centre_eV": -4.36, "lower_mark_eV": -6.8, "upper_mark_eV": -1.4}, "Ge 4s": {"electrons_per_atom": 0.5, "centre_eV": -8.5, "lower_mark_eV": -9.0, "upper_mark_eV": -5.1}, "Ge 4p": {"electrons_per_atom": 1.0, "centre_eV": -5.32, "lower_mark_eV": -6.9, "upper_mark_eV": -2.8}, "O 2p": {"electrons_per_atom": 5.0, "centre_eV": -3.62, "lower_mark_eV": -6.7, "upper_mark_eV": -1.4}}, "shares_within_0.3_eV_of_the_valence_band_top_percent": {"O 2p": 70, "Pd 4d": 25, "Sr 4d": 2, "the rest": 2}, "shares_within_0.3_eV_of_the_conduction_band_bottom_percent": {"Pd 4d": 44, "O 2p": 40, "Ge 4s": 2, "Ge 4p": 2, "Sr 4d": 2, "the rest": 10}, "shares_of_the_highest_filled_state_percent": {"O 2p": 71, "Pd 4d": 25, "Sr 4d": 2, "the rest": 2}, "shares_of_the_lowest_empty_state_percent": {"Pd 4d": 44, "O 2p": 37, "Sr 4d": 3, "Ge 4s": 3, "Ge 4p": 2, "the rest": 11}}, "ground_state": {"method": "r²SCAN", "program": "our DFT code", "energy_above_hull_meV_per_atom": 32, "magnetic_order": "none"}, "notes_on_the_results": {"notes": ["The remaining notes are on the crystal's structure and ground state.", "In r²SCAN, a gap as narrow as this crystal's is often half the real one, or less."]}, "run_times": {"this_property": ["Our DFT code, r²SCAN single point with density of states, 2 runs (16 atoms, 180 k-points, 1,089-point k-mesh for the density of states): 30 to 31 s each on 16 vCPUs (AMD EPYC).", "Of these, the runs added for the analysis of the shells (methods run: r²SCAN) used 8.0 vCPU-minutes.", "Of these, the runs added for the analysis of the band edges (methods run: r²SCAN) used 8.3 vCPU-minutes.", "A calculation may also rest on runs that weren't added for it."]}}